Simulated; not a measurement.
{"formula": "Cu2HgGeS4", "space_group": "Pmn2_1", "property": "point defect", "of": {"defect": "interstitial H"}, "method": {"name": "HSE06 supercell at one k-point, with the atoms held where r²SCAN left them after a search in PBEsol, and corrected for its size", "program": "VASP 6.6.1, with our DFT code for the band gap and the permittivities, and pydefect 0.10.1 for the correction", "known_error": "Hydrogen's levels were 0.09 eV from measured ones on average in eight semiconductors."}, "notes": ["Only its likeliest places were calculated, so a lower one may have been missed. Only the nearest neighbours are listed, so longer bonds may be left out.", "The remaining notes are on the crystal's structure and ground state.", "r²SCAN puts Cu's and Ag's filled d levels too high, so such a compound's gap is typically 0.6 to 1.1 eV too narrow, and can close."], "caution": "Some of these results are doubtful; see the notes after them.", "values": {"host_band_gap_eV": 1.19, "stable_charges": [1, -1], "further_charges_may_be_stable": true, "transition_levels": [{"charges": "+1/-1", "above_valence_band_eV": 1.09, "below_conduction_band_eV": 0.1}]}, "structure": {"cell": {"a": 7.704, "b": 6.544, "c": 6.316}, "sites": [["Cu", "4b", 0.2495, 0.1698, 0], ["Hg", "2a", 0, 0.3448, 0.4947], ["Ge", "2a", 0, 0.6776, 0.0033], ["S", "2a", 0, 0.3432, 0.091], ["S", "2a", 0, 0.7088, 0.6479], ["S", "4b", 0.2297, 0.8446, 0.1382]], "relaxed_in": "r²SCAN", "starting_structure": "a calculated one from the Materials Project"}, "ground_state": {"method": "r²SCAN", "program": "our DFT code", "energy_above_hull_meV_per_atom": 1, "magnetic_order": "none"}, "notes_on_the_results": {"notes": ["Charges from +1 to −1 were calculated, in a supercell of 64 atoms whose images lie 11.9 Å apart. There, at one mean-value k-point, away from Γ, VASP relaxed twelve defect structures with PBEsol, and then, with r²SCAN, the best at each charge that the defect held. A relaxation stops, often at its first step in the second functional, once it is predicted to gain under 4 meV more in the first or 8 meV in the second, and that gain is counted. One that runs out of steps may have up to 50 meV left. The size correction (after Kumagai and Oba) uses a static permittivity of 11.6 to 15.2 by axis, from our DFT code's perturbation theory with r²SCAN. That functional gives this crystal a direct gap of only 0.36 eV, so the permittivity is a rough one, from a coarse k-mesh that avoids the points of high symmetry.", "VASP then ran HSE06 on two of the defect's structures and on the perfect cell, with the atoms held. Those are the states that were stable in r²SCAN or might become so, and the hybrid hasn't tested any other charge. The valence-band top is the perfect cell's highest level, moved by r²SCAN's step from its k-point to the true top, and the gap of 1.2 eV is HSE06's by our DFT code. These values leave out spin–orbit coupling, which narrows the ground state's gap by 0.02 eV.", "As the Fermi level rises through the gap, the defect's charge goes from +1 to −1. (+1/−1) lies 1.09 eV above the valence-band top and 0.10 eV below the conduction-band bottom. It takes more than one electron at once, but there the charge 0 lies 0.09 eV higher by a hydrogen-like estimate, so near that a negative U isn't shown.", "Counting from the valence-band top, the study from r²SCAN's energies, in the same gap, has (+1/−1) at 1.01 eV.", "At a charge of +1, it has 1 S at 1.34 Å. At a charge of −1, it has 1 Ge at 1.59 Å.", "The level (+1/−1) lies so near the conduction-band bottom that the charge −1 may not be stable.", "Another form of this crystal is 2 meV per atom lower, so this one may be unstable to a distortion that this supercell can't hold."]}, "run_times": {"this_property": ["Our DFT code, r²SCAN single point (16 atoms, 36 k-points): 14 s on 4 vCPUs (AMD EPYC).", "Our DFT code, HSE06 single point with band energies (16 atoms, 54 k-points, bands at 1 k-point): 3.7 min on 16 vCPUs (AMD EPYC).", "Our DFT code, r²SCAN single point with band energies (16 atoms, 64 k-points, bands at 4 k-points): 24 s on 4 vCPUs (AMD EPYC).", "Our DFT code, r²SCAN DFPT permittivity and Born charges with their ground state (16 atoms, 36 k-points): 5.1 min on 16 vCPUs (AMD EPYC).", "Our DFT code, r²SCAN DFPT Γ-point phonons with their ground state (16 atoms, 36 k-points): 39 min on 16 vCPUs (AMD EPYC).", "pydefect, finite-size charge corrections, 17 runs: 2 to 3 s each on 4 vCPUs, summing to 35 s.", "Its runs, timed or not, include those on the perfect crystal, and the semilocal search for the defect's structures."]}}